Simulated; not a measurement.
{"formula": "CsLaCdSe3", "space_group": "Cmcm", "property": "spin–orbit splittings at the band edges", "method": {"name": "r²SCAN with spin–orbit coupling", "program": "dft", "known_error": "In our tests on 11 semiconductors with no atom heavier than tellurium, r²SCAN's split-off energies were typically 5% under the measured ones (in Carrier and Wei, arXiv:cond-mat/0403409), while its gaps are usually too narrow, and its spin splittings have had only one test against measurement (Sakano et al., arXiv:1205.3005)."}, "notes": ["The bands, and so the gap, were made self-consistent with spin–orbit coupling, with no atom moved.", "The crystal has an inversion, which with time reversal keeps every level twofold, so no band's spins are split.", "The remaining notes are on the crystal's structure and ground state.", "The gap in r²SCAN+rVV10 is typically 20 to 30% too narrow, by our tests."], "caution": "Some of these results are doubtful; see the notes after them.", "structure": {"cell": {"a": 4.434, "b": 15.673, "c": 11.533}, "sites": [["Cs", "4c", 0, 0.2575, 0.25], ["La", "4a", 0, 0, 0], ["Cd", "4c", 0, 0.5407, 0.25], ["Se", "4c", 0, 0.9397, 0.25], ["Se", "8f", 0, 0.3751, 0.5549]], "relaxed_in": "r²SCAN+rVV10", "starting_structure": "a calculated one, made by putting other elements into a structure from the Materials Project or the Crystallography Open Database and relaxing it with the learned potential PET-OMat"}, "values": {"r²SCAN_gap_without_the_coupling_eV": 2.62, "r²SCAN_gap_with_the_coupling_eV": 2.51, "valence_top_at": "Γ", "conduction_bottom_at": "Γ", "valence_spin_splitting_meV": 0, "valence_spin_splitting_coefficient_α_eV_Å": 0, "conduction_spin_splitting_meV": 0, "conduction_spin_splitting_coefficient_α_eV_Å": 0}, "ground_state": {"method": "r²SCAN+rVV10", "program": "dft", "energy_above_hull_meV_per_atom": 0, "magnetic_order": "none"}, "notes_on_the_results": {"notes": ["Without the coupling, the valence edge at Γ has three levels within 86 meV. With it, the second pair of levels there lies 58 meV lower than the first, and the third 170 meV lower. The closest fit to one threefold level has a split-off energy of 127 meV. That doesn't count as a value, since without the coupling another level lies only 8.6 meV beyond them, and may be among those pairs.", "Without the coupling, the conduction edge isn't a threefold level that lies clear of the other bands, so it gets no split-off energy."]}, "run_times": {"this_property": ["r²SCAN single point, 2 runs (12 atoms): 8 s (24 k-points) and 16 s (120 k-points) on 4 vCPUs (Intel Xeon).", "r²SCAN single point with band energies (12 atoms, 24 k-points, bands at 49 k-points): 11 s on 16 vCPUs (Intel Xeon).", "r²SCAN single point with band energies (12 atoms, 24 k-points, bands at 19 k-points): 20 s on 4 vCPUs (Intel Xeon).", "r²SCAN+SOC single point with band energies (12 atoms, 24 k-points, with a search for the band edges over many further k-points): 37 s on 16 vCPUs (Intel Xeon).", "Together these used 16 vCPU-minutes."]}}